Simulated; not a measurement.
{"formula": "KTiO(AsO4)", "space_group": "Pna2_1", "property": "relaxed structure and ground state", "method": {"name": "revPBE+D3", "program": "dft", "in_general": "The crystal is relaxed with density functional theory in a plane-wave PAW code, using revPBE+D3, with spin. That is revPBE, a GGA functional, with the D3(BJ) correction for dispersion forces. DFT starts from a learned potential's guess (PET-MAD or PET-OMat) where that lies near the starting structure, and from the starting structure too where the guess goes far. A few collinear magnetic orders are tried wherever a moment survives, and the relaxation keeps the starting symmetry unless such an order lowers it. All this is at 0 K, for perfectly ordered crystals, without zero-point energy, spin–orbit coupling or a Hubbard U."}, "structure": {"cell": {"a": 13.192, "b": 6.627, "c": 10.755}, "sites": [["K", "4a", 0.109, 0.2001, 0], ["K", "4a", 0.1143, 0.7846, 0.2502], ["Ti", "4a", 0.1261, 0.5131, 0.5767], ["Ti", "4a", 0.2403, 0.7697, 0.8339], ["As", "4a", 0.0071, 0.3266, 0.3197], ["As", "4a", 0.1797, 0.0163, 0.573], ["O", "4a", 0, 0.551, 0.6796], ["O", "4a", 0.0152, 0.5073, 0.4298], ["O", "4a", 0.0927, 0.8343, 0.8474], ["O", "4a", 0.1128, 0.1778, 0.3069], ["O", "4a", 0.1, 0.2137, 0.6014], ["O", "4a", 0.1089, 0.8135, 0.5296], ["O", "4a", 0.2111, 0.5656, 0.6998], ["O", "4a", 0.2232, 0.4566, 0.4504], ["O", "4a", 0.2312, 0.5504, 0.9579], ["O", "4a", 0.2466, 0.4785, 0.2019]], "relaxed_in": "revPBE+D3", "starting_structure": "a measured one from the Crystallography Open Database", "before_relaxation": {"space_group": "Pna2_1", "cell": {"a": 13.13, "b": 6.581, "c": 10.781}, "sites": [["K", "4a", 0.1075, 0.1977, 0], ["K", "4a", 0.1227, 0.7802, 0.2568], ["Ti", "4a", 0.1256, 0.5058, 0.5689], ["Ti", "4a", 0.2472, 0.7678, 0.819], ["As", "4a", 0.0019, 0.3304, 0.3113], ["As", "4a", 0.1814, 0.0065, 0.5592], ["O", "4a", 0.0066, 0.5341, 0.6784], ["O", "4a", 0.0129, 0.4948, 0.4274], ["O", "4a", 0.0988, 0.8262, 0.8311], ["O", "4a", 0.1061, 0.1822, 0.2926], ["O", "4a", 0.1057, 0.2065, 0.5872], ["O", "4a", 0.1081, 0.8057, 0.5229], ["O", "4a", 0.2177, 0.5555, 0.6813], ["O", "4a", 0.2206, 0.4569, 0.4313], ["O", "4a", 0.238, 0.5414, 0.9376], ["O", "4a", 0.2404, 0.4648, 0.18]]}}, "values": {"volume_Å3_per_atom": 14.69, "density_g_per_cm3": 3.42, "formation_energy_eV_per_atom": -2.075, "band_gap_eV": 3.14, "least_direct_gap_eV": 3.14, "magnetic_order": "none"}, "measured": ["Measured at an unlisted temperature: a = 13.130 Å, b = 6.581 Å and c = 10.781 Å (Mayo et al., Acta Crystallographica B, 1994; COD 2101228). The relaxed volume is 0.9% larger. In the measured cell, the relaxed fractional coordinates put every atom within 0.22 Å of its measured place. One K atom's 8 nearest O in the measured crystal lie at a mean of 2.91 Å, and in the relaxed one the same atoms lie at a mean of 3.01 Å. Either the calculation or the measurement may be at fault, since published coordinates are often much less sure than the cell."], "notes_on_the_results": {"notes": ["Relaxed KTiO(AsO₄): space group Pna2_1, 64 atoms in the primitive cell, 14.69 Å³ per atom, 3.42 g/cm³", "Neighbours: K1 has 9 O (6 at 2.65 to 2.94 and 3 at 3.30 to 3.38 Å) [1 more O at 3.81 Å]. K2 has 7 O at 2.68 to 3.25 Å [1 more O at 3.38 Å]. Ti1 and Ti2 have 6 O at 1.77 to 2.15 Å [TiO₆ octahedron, uneven bonds, angles 76 to 102°]. As1 and As2 have 4 O at 1.69 to 1.72 Å [AsO₄ tetrahedron, angles 102 to 117°]. O1 and O6 have 1 As at 1.70 to 1.71 Å, 1 Ti at 2.01 to 2.07 Å (As–O–Ti 126 to 129°) and 2 K at 2.79 to 3.01 Å. O2 and O4 have 1 As at 1.69 to 1.71 Å, 1 Ti at 2.05 to 2.15 Å (As–O–Ti 125 to 126°) and 2 K (1 at 2.65 to 2.68 and 1 at 2.97 to 3.30 Å). O3 and O5 have 1 As at 1.71 to 1.72 Å, 1 Ti at 2.00 to 2.03 Å (As–O–Ti 127 to 128°) and 1 K at 2.94 to 3.25 Å. O7 has 2 Ti at 1.77 and 2.01 Å (142° apart) and 2 K at 3.01 and 3.32 Å. O8 has 2 Ti at 1.83 and 1.90 Å (143° apart) and 1 K at 2.79 Å. O9 has 1 As at 1.72 Å, 1 Ti at 1.98 Å (As–O–Ti 123°) and 1 K at 2.86 Å. O10 has 1 As at 1.71 Å, 1 Ti at 1.99 Å (As–O–Ti 129°) and 2 K at 2.73 and 3.38 Å. The shortest K–As distance is 3.43 Å, Ti–Ti 3.54 Å, K–Ti 3.73 Å and K–K 3.85 Å.", "Formation energy: −2.075 eV per atom, from bcc K (space group Im-3m), ω-Ti (space group P6/mmm; revPBE+D3 puts this form 19 meV per atom lower than hcp Ti), grey As (space group R-3m) and O₂ molecules.", "Magnetism: no moments survive from a start with parallel spins.", "Band gap (revPBE+D3): 3.14 eV, direct, at Γ."]}, "run_times": {"this_calculation": ["The learned potential PET-MAD, first guess at the structure, which DFT may not use (64 atoms): 21 s on 4 vCPUs (AMD EPYC).", "revPBE+D3 single point, 2 runs (64 atoms): 36 s (12 k-points, spin-polarised) and 36 s (54 k-points) on 16 vCPUs (Intel Xeon).", "revPBE+D3 relaxation (64 atoms, 12 k-points, 7 steps): 24 s on 16 vCPUs (AMD EPYC).", "revPBE+D3 single point with band energies, 2 runs (64 atoms, 12 k-points): 40 s (bands at 15 k-points) and 48 s (bands at 39 k-points) on 16 vCPUs (AMD EPYC).", "s-dftd3, D3 dispersion energies at several volumes (64 atoms): 1 s on 4 vCPUs (AMD EPYC).", "Together these used 51 vCPU-minutes."]}}